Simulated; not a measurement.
{"what": "The passage of one Cd atom through monolayer h-BN with a 21.8° tilt boundary of pentagons and heptagons, with N–N bonds.", "series": ["Metals through monolayer h-BN with a 21.8° tilt boundary of pentagons and heptagons, with N–N bonds (the metal changes)", "Cd through openings in monolayer h-BN (the opening changes)"], "method": "Plane-wave PAW DFT in our DFT code, with a smooth cutoff about 510 eV, Gaussian smearing of 0.01 eV, a dipole correction and a search for lower electronic states at each minimum and top. Structures, and every value that names no other method, are from r²SCAN+rVV10 on Γ alone, at its own lattice constant. The values of HSE06+rVV10, rev-vdW-DF2, RPBE are single points at those structures, and not their own minima or saddles. HSE06's rVV10 has our DFT code's own fitted damping. RPBE has no dispersion. The periodic cell is neutral, with one guest, and the sheet free-standing, with no substrate, metal film or field. Energies are static, with no zero-point or thermal terms, and with collinear spin and no spin–orbit coupling.", "search": "The learned potential PET-MAD-S 1.6 proposed the structures: it dropped the atom on up to ten spots of each face (or of one, where they're alike) and put it at 16 random places in the sheet, all within 2.3 Å of the defect's middle, and relaxed 14 ways through, of which 2 had their minima relaxed in DFT. The minima and tops given here were then relaxed in r²SCAN+rVV10, with every atom free and the cell fixed, the tops by a climbing elastic band. The atom was also dropped into the widest channel in r²SCAN+rVV10 itself. The path is the lowest over all those hops, which may be joined through copies by symmetry. Hops that looked far lower than the highest weren't climbed. No path was tried on which the atom stays behind in place of one of the sheet's, so a lower route may exist.", "lab_check": "The barriers are unchecked, as we found no measured one for a metal's passage through a known opening. Against related measurements, mostly on supported sheets or bulk crystals, r²SCAN+rVV10 missed two of our marks. Taking a top under the free atom's energy plus 0.3 eV as passable, it gave 4 of 5 reported outcomes (3 of them inferred with DFT's help), but not the only one that was blocked, Au at bilayer silica. For K on graphene it gave a binding 46% (0.46 eV) stronger, and a height just over 7% lower, than those on graphite, against marks of 25% and 7%. It met our marks on 6 bond lengths in graphene's holes (1.2% off on average; 4 are EXAFS fits of N-doped carbon powders) and on adatoms' sites and magnetism (5 of 6 right, but not Co's site).", "known_errors": "The search can miss a lower path or minimum. A second one, with other random starts and twice the effort, moved 5 of 58 random cases' barriers by over 0.1 eV: one down by 0.4 eV (53%), and four up by 8 to 14%. Another learned potential led DFT to a barrier over 0.1 eV lower in 2 of 27 (by 4 to 5%), and to such a deeper minimum in 1 of 28 (by 7% of its binding). Cells about twice as large moved 10 barriers by 0.05 eV on average (1.5% of their mean, but 45% of the smallest), and their binding energies by up to 7%, though the cases that depend most on the k-mesh weren't among them. In 4 cases VASP, on the same structures, differed by up to 0.02 eV in the barrier (at most 8%) and up to 0.13 eV in the binding energy (29% of that one).", "definitions": "A minimum counts if the guest has pulled none of the sheet's atoms from its place and lies within 3.1 Å of the defect's axis, or else only where no other was found. A landing is the lowest such one that an atom dropped from that side relaxed into, which can lie within the sheet, or at which the proposed paths stopped at over 0.5 Å from the middle on that side, if the way from there has the same top. A barrier is the path's top over that landing, so it leaves out the energy to get away again afterwards. The binding energy is the free atom's and the empty sheet's, less that of the deepest minimum that counts, which needn't lie on the path. A height is over the sheet's middle plane, as that lies about the atom. The solid metal is hcp Cd.", "empty_sheet": {"cell": "B48N48", "unstrained_lattice_constant_A": 2.499, "faces_are_alike": false, "widest_straight_channel_radius_to_the_nuclei_A": 1.58, "buckling_A": 2.12, "cell_moment_muB": {"r²SCAN+rVV10": 0.0, "HSE06+rVV10": 0.0, "rev-vdW-DF2": 0.0, "RPBE": 0.0}, "highest_filled_and_lowest_empty_level_from_the_upper_vacuum_eV": {"r²SCAN+rVV10": [-5.38, -2.06], "HSE06+rVV10": [-5.95, -1.81]}, "about": "The cell holds two opposed boundaries, 9.7 Å apart, and its sides were relaxed before the guest came. The second has the other element's like bonds, and the levels can be its."}, "free_atom_moment_muB": {"r²SCAN+rVV10": 0.0, "HSE06+rVV10": 0.0, "rev-vdW-DF2": 0.0, "RPBE": 0.0}, "energies": {"barrier_from_above_eV": {"r²SCAN+rVV10": 5.06, "HSE06+rVV10": 5.46, "rev-vdW-DF2": 5.4, "RPBE": 5.32}, "barrier_from_below_eV": {"r²SCAN+rVV10": 5.01, "HSE06+rVV10": 5.42, "rev-vdW-DF2": 5.35, "RPBE": 5.31}, "binding_energy_eV": {"r²SCAN+rVV10": 0.23, "HSE06+rVV10": 0.2, "rev-vdW-DF2": 0.18, "RPBE": -0.13}, "top_over_the_free_atom_eV": {"r²SCAN+rVV10": 4.83, "HSE06+rVV10": 5.25, "rev-vdW-DF2": 5.22, "RPBE": 5.45}, "deepest_minimum_over_the_solid_metal_eV": {"r²SCAN+rVV10": 1.1}, "top_over_the_solid_metal_eV": {"r²SCAN+rVV10": 6.16}, "deepest_minimum_over_an_adatom_on_the_perfect_sheet_eV": {"r²SCAN+rVV10": -0.06, "HSE06+rVV10": -0.04, "rev-vdW-DF2": -0.05, "RPBE": 0.01}, "top_over_an_adatom_on_the_perfect_sheet_eV": {"r²SCAN+rVV10": 5.0, "HSE06+rVV10": 5.42, "rev-vdW-DF2": 5.35, "RPBE": 5.33}}, "agreement": {"barrier_from_above": "The 4 functionals span 0.40 eV (8% of r²SCAN+rVV10's value), and agree on the sign.", "binding_energy": "The 4 functionals span 0.36 eV (157% of r²SCAN+rVV10's value), and differ in sign.", "top_over_the_free_atom": "The 4 functionals span 0.62 eV (13% of r²SCAN+rVV10's value), and agree on the sign."}, "rates": {"about": "log₁₀ of the passages a second of an atom at the upper landing, by Arrhenius's law with an assumed, and not calculated, attempt frequency of 10¹³ per second. It leaves out getting away on the far side, and the atom's leaving by easier ways.", "at_100_C": {"r²SCAN+rVV10": -55.3, "HSE06+rVV10": -60.7, "rev-vdW-DF2": -59.9, "RPBE": -58.9, "spread_in_decades": 5.4}, "at_400_C": {"r²SCAN+rVV10": -24.9, "HSE06+rVV10": -27.9, "rev-vdW-DF2": -27.4, "RPBE": -26.8, "spread_in_decades": 3.0}}, "landing_from_above": {"height_A": 3.15, "nearest_neighbours_A": {"B": [3.44, 3.48], "N": [3.46, 3.49]}, "guest_hirshfeld_moment_muB": 0.0, "guest_bader_charge_e": 0.04, "largest_move_of_a_sheet_atom_A": 0.04, "cell_moment_muB": {"r²SCAN+rVV10": 0.0, "HSE06+rVV10": 0.0, "rev-vdW-DF2": 0.0, "RPBE": 0.0}, "highest_filled_and_lowest_empty_level_from_the_upper_vacuum_eV": {"r²SCAN+rVV10": [-5.45, -2.1], "HSE06+rVV10": [-5.92, -1.84]}}, "landing_from_below": {"height_A": -3.24, "nearest_neighbours_A": {"N": [3.39, 3.41], "B": [3.66, 3.71, 3.75]}, "guest_hirshfeld_moment_muB": 0.0, "guest_bader_charge_e": 0.03, "largest_move_of_a_sheet_atom_A": 0.04, "cell_moment_muB": {"r²SCAN+rVV10": 0.0, "HSE06+rVV10": 0.0, "rev-vdW-DF2": 0.0, "RPBE": 0.0}, "highest_filled_and_lowest_empty_level_from_the_upper_vacuum_eV": {"r²SCAN+rVV10": [-5.4, -2.05], "HSE06+rVV10": [-5.69, -1.81]}}, "top_of_the_path": {"height_A": 0.05, "nearest_neighbours_A": {"N": [1.99, 2.0, 2.35], "B": [2.32]}, "guest_hirshfeld_moment_muB": 0.0, "guest_bader_charge_e": 1.05, "sheet_bonds_opened": ["N–N from 1.43 to 3.18 Å", "B–N from 1.45 to 3.52 Å"], "largest_move_of_a_sheet_atom_A": 2.33, "cell_moment_muB": {"r²SCAN+rVV10": 0.0, "HSE06+rVV10": 0.0, "rev-vdW-DF2": 0.0, "RPBE": 0.0}, "highest_filled_and_lowest_empty_level_from_the_upper_vacuum_eV": {"r²SCAN+rVV10": [-5.38, -2.76], "HSE06+rVV10": [-5.95, -2.57]}, "energy_of_bending_the_sheet_alone_eV": 8.51}, "path": {"about": "From above to below, in r²SCAN+rVV10. Energies count from the landing from above, and the images' include the smearing's entropy.", "steps": [{"minimum_eV": 0.0, "height_A": 3.15, "nearest_neighbours_A": {"B": [3.44, 3.48], "N": [3.46, 3.49]}}, {"hop": "climbed", "top_eV": 5.06, "images_height_A": [3.15, 3.17, 2.37, 1.78, 1.42, 0.05, -1.6, -2.19, -3.24], "images_eV": [0.0, 0.05, 2.9, 3.51, 4.41, 5.06, 4.43, 2.77, 0.05], "images_cell_moment_muB": [0, 0, 0, 0, 0, 0, 0, 0, 0]}, {"minimum_eV": 0.05, "height_A": -3.24, "nearest_neighbours_A": {"N": [3.39, 3.41], "B": [3.66, 3.71, 3.75]}}], "crosses_this_far_from_the_axis_A": 1.1, "higher_paths_tops_eV": [5.26]}, "structures": {"about": "Cartesian positions in Å, from r²SCAN+rVV10, of the guest and of 24 of the sheet's atoms about its way.", "cell": [[13.253, 0.0, 0.0], [0.0, 19.338, 0.0], [0.0, 0.0, 14.0]], "empty": ["N -3.33 2.40 -0.68", "B -2.83 1.11 -0.91", "N -1.46 0.71 -0.86", "N 0.97 1.36 -0.62", "B -0.44 1.68 -0.63", "B -0.01 4.13 -0.19", "N -0.94 3.06 -0.43", "B -2.35 3.40 -0.40", "N 1.41 3.86 -0.24", "B 1.88 2.52 -0.53", "B 3.79 -1.11 -0.91", "B -2.35 -3.40 -0.40", "N 3.30 2.40 -0.68", "N -0.94 -3.06 -0.43", "N 2.93 0.00 -1.04", "B 3.79 1.11 -0.91", "N -1.46 -0.71 -0.86", "B -0.44 -1.68 -0.63", "N 0.97 -1.36 -0.62", "B 1.54 0.00 -0.78", "B 1.88 -2.52 -0.53", "N -3.33 -2.40 -0.68", "B -2.83 -1.11 -0.91", "N -3.70 0.00 -1.04"], "landing_from_above": ["Cd -2.54 0.04 2.32", "N -3.33 2.40 -0.68", "B -2.83 1.11 -0.94", "N -1.46 0.72 -0.90", "N 0.97 1.36 -0.61", "B -0.44 1.68 -0.63", "B -0.01 4.13 -0.16", "N -0.94 3.06 -0.42", "B -2.35 3.40 -0.38", "N 1.41 3.85 -0.21", "B 1.87 2.52 -0.50", "B 3.79 -1.10 -0.92", "B -2.35 -3.40 -0.43", "N 3.30 2.39 -0.65", "N -0.94 -3.06 -0.46", "N 2.93 0.00 -1.04", "B 3.79 1.11 -0.90", "N -1.46 -0.71 -0.91", "B -0.44 -1.68 -0.66", "N 0.97 -1.36 -0.64", "B 1.54 0.00 -0.78", "B 1.88 -2.52 -0.55", "N -3.33 -2.39 -0.71", "B -2.83 -1.11 -0.95", "N -3.70 0.00 -1.08"], "landing_from_below": ["Cd -0.29 0.02 -3.94", "N -3.33 2.40 -0.70", "B -2.83 1.11 -0.91", "N -1.46 0.71 -0.84", "N 0.97 1.36 -0.62", "B -0.44 1.68 -0.63", "B -0.01 4.14 -0.20", "N -0.94 3.06 -0.45", "B -2.35 3.41 -0.42", "N 1.41 3.86 -0.26", "B 1.88 2.52 -0.54", "B 3.79 -1.11 -0.91", "B -2.35 -3.40 -0.37", "N 3.30 2.39 -0.69", "N -0.94 -3.06 -0.40", "N 2.93 0.00 -1.04", "B 3.79 1.10 -0.91", "N -1.46 -0.71 -0.82", "B -0.44 -1.68 -0.60", "N 0.97 -1.36 -0.60", "B 1.53 0.00 -0.77", "B 1.88 -2.52 -0.52", "N -3.33 -2.39 -0.65", "B -2.83 -1.11 -0.88", "N -3.69 0.00 -1.03"], "top_of_the_path": ["Cd -0.67 0.87 -1.22", "N -3.41 2.46 -0.96", "B -3.11 1.31 -1.83", "N -2.13 1.64 -2.89", "N 1.14 1.28 -0.51", "B -1.44 2.68 -2.45", "B -0.04 4.31 -0.75", "N -1.15 3.58 -1.46", "B -2.52 3.58 -0.80", "N 1.35 3.88 -0.64", "B 1.89 2.48 -0.68", "B 3.88 -1.17 -0.79", "B -2.32 -3.41 -0.28", "N 3.34 2.37 -0.78", "N -0.89 -3.15 -0.30", "N 3.03 -0.08 -1.01", "B 3.84 1.06 -0.91", "N -1.38 -0.99 -1.28", "B -0.42 -1.83 -0.70", "N 1.01 -1.43 -0.54", "B 1.65 -0.07 -0.68", "B 1.92 -2.56 -0.36", "N -3.28 -2.37 -0.63", "B -2.77 -1.13 -1.17", "N -3.68 0.02 -1.45"]}, "run_times": ["relaxation with r²SCAN+rVV10 in our DFT code (2 atoms): 4 s on 8 vCPUs (AMD EPYC).", "starting structures, relaxed by the learned potential PET-MAD-S 1.6 (96 atoms): 104 s on 4 vCPUs (AMD EPYC).", "relaxation with r²SCAN+rVV10 in our DFT code (96 atoms): 42 s on 16 vCPUs (AMD EPYC).", "r²SCAN+rVV10 relaxations in our DFT code, with searches for lower electronic states, 14 runs (96 to 97 atoms): 32 to 459 s each on 16 vCPUs (AMD EPYC, Intel Xeon).", "a search for resting places and paths, by the learned potential PET-MAD-S 1.6 (97 atoms): 1,351 s on 8 vCPUs (AMD EPYC).", "r²SCAN+rVV10 climbing elastic band in our DFT code, with a search for lower electronic states at its top, 3 runs (97 atoms): 580 to 632 s each on 16 vCPUs (AMD EPYC, Intel Xeon).", "single points in our DFT code, with searches for lower electronic states, by r²SCAN+rVV10, rev-vdW-DF2, RPBE, 5 runs (1 to 97 atoms): 33 to 156 s each on 16 vCPUs (AMD EPYC, Intel Xeon).", "HSE06+rVV10 single point in our DFT code, started from r²SCAN+rVV10's, with searches for lower electronic states, 3 runs (97 atoms): 21 to 22 s each on one H100.", "single points in our DFT code, with searches for lower electronic states, by r²SCAN+rVV10 (96 atoms): 131 s on 16 vCPUs (AMD EPYC 9755).", "HSE06+rVV10 single point in our DFT code, started from r²SCAN+rVV10's, with searches for lower electronic states, 2 runs (1 to 96 atoms): 11 to 18 s each on one H200.", "r²SCAN+rVV10 relaxation of the solid metal in our DFT code (2 atoms): 16 s on 8 vCPUs (Intel Xeon)."]}